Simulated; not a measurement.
{"formula": "Bi2O3", "space_group": "P2_1/c", "property": "sound speeds, the Debye temperature, and rough estimates of the thermal conductivity", "method": {"name": "Christoffel's equation for sound, starting from the crystal as relaxed in BEEF-vdW", "program": "VASP 6.6.1", "run_in": "BEEF-vdW", "by_quantity": ["Debye temperature, longitudinal speed of sound, transverse speed of sound: BEEF-vdW, from the elastic constants"], "in_general": "The elastic constants, from strained cells in the ground state's own method, give the speeds and the Debye temperature. Cahill's model gives the conductivity of a glass, and Slack's formula a rough one for the crystal, with no scattering calculated and the anharmonicity guessed from Poisson's ratio. In our test on 51 measured crystals, with r²SCAN's elastic constants, Slack's was typically off by a factor of 2.6, either way. The ground state's own program gives the stresses. Our own scripts fit the elastic constants to them, and apply the published formulas."}, "values": {"longitudinal_sound_speed_of_a_polycrystal_in_km/s": 3.01, "shear_sound_speed_of_a_polycrystal_in_km/s": 1.76, "Debye_mean_of_the_sound_speeds_in_km/s": 1.91, "highest_sound_speed_in_any_direction_in_km/s": 3.8, "lowest_sound_speed_in_any_direction_in_km/s": 1.37, "acoustic_impedance_of_a_polycrystal_in_MRayl": 26.4, "Debye_temperature_from_the_elastic_constants_in_K": 219, "least_lattice_thermal_conductivity_at_300_K_by_Cahill's_model_in_W/(m_K)": 0.52, "lattice_thermal_conductivity_at_300_K_by_Slack's_formula_in_W/(m_K)": 1.7}, "structure": {"cell": {"a": 5.981, "b": 8.4, "c": 7.628, "beta": 112.79}, "sites": [["Bi", "4e", 0.0268, 0.1813, 0.3628], ["Bi", "4e", 0.4623, 0.5379, 0.7241], ["O", "4e", 0.2315, 0.53, 0.9877], ["O", "4e", 0.2649, 0.5519, 0.3738], ["O", "4e", 0.2778, 0.1989, 0.2075]], "relaxed_in": "BEEF-vdW", "starting_structure": "a measured one from the Crystallography Open Database"}, "notes_on_the_results": {"notes": ["Sound, from the elastic constants by VASP's BEEF-vdW: in a polycrystal 3.01 km/s lengthwise and 1.76 in shear, from a bulk modulus of 43.2 GPa, a shear modulus of 27.0 GPa and a density of 8.76 g/cm³. Its acoustic impedance is 26.4 MRayl.", "The three waves' speeds in km/s are 3.23, 2.02 and 1.84 along a; 2.40, 2.05 and 1.54 along b; 3.29, 1.85 and 1.55 along c. Over all directions they range from 1.37 to 3.80.", "Debye temperature: 219 K, from a mean speed of 1.91 km/s, which is over the single crystal's directions and weights the slowest waves most.", "Cahill's model gives 0.52 W/(m K) at 300 K for the conductivity that its lattice would have as a glass, which is roughly the least that it could have.", "Slack's formula gives 1.7 W/(m K) at 300 K, for 20 atoms in the primitive cell and a Grüneisen parameter of 1.46, which is only guessed from Poisson's ratio, 0.24. No scattering of phonons was calculated."]}, "run_times": {"this_calculation": ["The learned potential PET-OMat, finite-difference Hessian to precondition DFT's relaxation, 9 runs (20 atoms): 9 to 11 s each on 4 vCPUs (Intel Xeon), summing to 94 s.", "VASP, BEEF-vdW relaxation in a fixed cell for the elastic constants, 9 runs (20 atoms, 60 k-points): from 3.4 min (2 steps) to 20 min (4 steps) on 32 vCPUs, summing to 84 min.", "Together these used 45 vCPU-hours."]}}